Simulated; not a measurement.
{"material": "amorphous Tm₀.₆Ga₀.₄O₁.₅ on InGaAs₂", "family": "amorphous insulators on silicon, germanium and other cubic channels", "design": {"channel": "InGaAs2", "host": "Tm", "guest": "Ga", "share": 0.4, "nitrogen": 0}, "what": "band alignment of amorphous Tm₀.₆Ga₀.₄O₁.₅ and InGaAs₂(001), as the mean of 10 stacks", "method": "A stack is periodic, with two abrupt interfaces on InGaAs₂(001), and has no native oxide, interlayer, hydrogen or fixed charge. Both of the channel's faces end in Ga and In. The insulator has just enough extra anions to take the electrons of the faces' cut bonds. The channel is an unstrained, ordered cell of eight atoms, and not a random alloy. The insulator was melted and quenched between the faces by the learned potential PET-MAD, with every mass set to 25 u, under restraints that keep the channel whole, its back bonds free of anions, the anions apart and the film unpolarised. Then r²SCAN relaxed it for up to about eight steps at one k-point, with the channel's inner planes held, and lined up the two sides by the potentials at their atoms. The insulator's edges are medians over 6 cells of the glass alone, which PET-MAD quenched and r²SCAN relaxed. They are from PBE0 with 1/ε∞ of exact exchange, in one snapshot of PET-MAD's zero-point and 300 K vibrations. The channel's edges are HSE06's at r²SCAN's lattice, with the valence edge raised as spin–orbit coupling raises r²SCAN's. The code is our DFT code, but for the channel's lattice and spin–orbit shift and the glass's ε∞, which are VASP's. The optical permittivity is from r²SCAN in VASP.", "check_against_measurements": {"summary": "This method failed its check, against internal photoemission from one group on 12 channels and photoemission from seven groups on silicon. Between channels, a change in the insulator's conduction edge over the channel's valence edge was 0.68 eV off (root mean square), where 0.5 was allowed and predicting no change gives 0.70. A change of insulator was 0.69 eV off for electrons, against 0.64, and 0.87 for holes, against 0.92. Without silica, both were about twice as far off as predicting no change. Against internal photoemission, the conduction edges of insulators other than silica lay 0.5 eV too low on silicon, on average, and 0.5 eV too high on germanium. Barriers for holes were 0.7 eV too high on average, and Al₂O₃'s and HfO₂'s on silicon 0.9 to 2.3 eV too high. Nine of the alloy channels weren't compared, SiGe among them. The channel's gap, which the barrier for electrons subtracts, is unchecked, as are the density, the permittivity and the bonds.", "properties": {}}, "known_limit": "Where our DFT code holds a lanthanide's 4f shell in the core, it uses pslibrary's PAW files with an added f projector. That projector was set by agreement with VASP, so a repeat in VASP isn't wholly independent.", "caveats": ["The potential feels no long-range field, and it sets where the ions near the interface end up, and so the interface's dipole. Melting eight pairs again in r²SCAN moved their mean barriers by up to 0.7 eV, and the standard errors leave that out.", "A stack has a gap if r²SCAN gives it over 0.3 eV at its one k-point. The others are averaged in, and the mean is unsound if they are the majority.", "The learned potential treated Tm as Lu. DFT has Tm with its 4f shell in the core, so the edges leave out any 4f levels.", "By our own rule, a cell is partly crystallised if its cations' strongest Bragg peak is over half a perfect crystal's. Glassy ones have 0.15 to 0.4 of it, and some lie between.", "The hybrid's gaps of these glasses can miss those of real films by about 2 eV either way. Silica's is 9.9 eV against a measured 8.9 (Afanas'ev and Stesmans, 2000)."], "percent_of_stacks_with_a_gap": 100.0, "channel_gap_ev": 0.52, "values": {"electron_barrier_ev": 2.121, "hole_barrier_ev": 2.596, "insulator_gap_ev": 5.238, "density_g_cm3": 7.658, "optical_permittivity": 3.618}, "standard_errors_of_sampling": {"electron_barrier_ev": 0.084, "hole_barrier_ev": 0.084, "insulator_gap_ev": 0.059, "density_g_cm3": 0.084, "optical_permittivity": 0.035}, "standard_deviation_between_stacks_ev": 0.211, "with_the_glass_edges_from": {"r2scan": {"electron_barrier_ev": 1.407, "hole_barrier_ev": 1.546}, "hse06": {"electron_barrier_ev": 1.764, "hole_barrier_ev": 2.255}, "dielectric_dependent_pbe0_at_rest": {"electron_barrier_ev": 2.192, "hole_barrier_ev": 2.818}}, "partly_crystallised_but_counted_with_the_rest": {"stacks": "0 of 10", "cells_of_the_glass": "0 of 6"}, "definitions": "The barrier for holes is the channel's valence edge less the insulator's, and that for electrons is the insulator's conduction edge less the channel's. By our own rule, the glass's valence edge passes over one filled level for every 20 anions, which in oxides usually puts it 0.2 to 0.7 eV under the highest, and with nitrogen can put it further. Its conduction edge passes over up to as many empty levels that are spread over fewer than ten atoms.", "run_times": ["r²SCAN and HSE06 on the channel's crystal in our DFT code (8 atoms): 279 s on 16 vCPUs (AMD EPYC).", "melt, quench and vibrations of the glass with PET-MAD, 6 runs (105 atoms): 3,991 to 8,669 s each on 4 vCPUs (AMD EPYC).", "r²SCAN relaxation of the glass in our DFT code, 6 runs (105 atoms): 223 to 891 s each on 16 vCPUs (AMD EPYC, Intel Xeon).", "levels of the glass in our DFT code, once with HSE06 and twice with dielectric-dependent PBE0, 6 runs (105 atoms): 265 to 707 s each on 16 vCPUs (AMD EPYC, Intel Xeon).", "melt and quench of the insulator on the channel with PET-MAD, 10 runs (250 atoms): 590 to 1,364 s each on 16 vCPUs (AMD EPYC, Intel Xeon).", "r²SCAN relaxation of the stack in our DFT code, 10 runs (250 atoms): 371 to 1,033 s each on 16 vCPUs (AMD EPYC, Intel Xeon)."]}